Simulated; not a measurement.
{"formula": "CaIn4Ga2", "space_group": "Cmmm", "property": "Bader charges", "method": {"name": "r²SCAN, with Bader's analysis of the density", "program": "our DFT code", "known_error": "In our tests on over 100 crystals, our DFT code's and VASP's mean charges of an element differed by 0.01 e in the median, and by about 0.3 e at most, in perchlorates, where our DFT code's match a calculation with all the electrons."}, "notes": ["Sites are numbered by element in the order of the structure's list, and are given only where an element's atoms differ by 0.05 e or more.", "A Bader charge is not an oxidation state: in a salt it's usually smaller, and in an alloy it also counts how the atoms share the space.", "Our own script averages the atoms' charges, and gives any maximum of the density on a bond between two like atoms of a non-metal or metalloid to those atoms.", "Electrons between the atoms, as in an electride, count as an atom's unless the density has a maximum there."], "structure": {"cell": {"a": 4.707, "b": 16.598, "c": 4.423}, "sites": [["Ca", "2a", 0, 0, 0], ["In", "4i", 0, 0.3176, 0], ["In", "4j", 0, 0.1725, 0.5], ["Ga", "4j", 0, 0.4265, 0.5]], "relaxed_in": "r²SCAN", "starting_structure": "a calculated one from the Alexandria database"}, "values": {"mean_charges_e": {"Ca": 1.42, "In": -0.05, "Ga": -0.6}, "charges_of_unlike_sites_e": {"In1": -0.01, "In2": -0.09}, "mean_basin_volumes_Å3": {"Ca": 16.7, "In": 26.0, "Ga": 26.1}}, "ground_state": {"method": "r²SCAN", "program": "our DFT code", "energy_above_hull_meV_per_atom": 99, "magnetic_order": "none"}, "run_times": {"this_property": ["Our DFT code, r²SCAN single point with Bader charges (7 atoms, 480 k-points): 25 s on 4 vCPUs (Intel Xeon)."]}}